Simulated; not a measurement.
{"formula": "La3Al3Si2", "space_group": "Cmcm", "property": "Bader charges", "method": {"name": "r²SCAN, with Bader's analysis of the density", "program": "our DFT code", "known_error": "In our tests on over 100 crystals, our DFT code's and VASP's mean charges of an element differed by 0.01 e in the median, and by about 0.3 e at most, in perchlorates, where our DFT code's match a calculation with all the electrons."}, "notes": ["Sites are numbered by element in the order of the structure's list, and are given only where an element's atoms differ by 0.05 e or more.", "A Bader charge is not an oxidation state: in a salt it's usually smaller, and in an alloy it also counts how the atoms share the space.", "Our own script averages the atoms' charges, and gives any maximum of the density on a bond between two like atoms of a non-metal or metalloid to those atoms.", "Electrons between the atoms, as in an electride, count as an atom's unless the density has a maximum there."], "caution": "Some of these results are doubtful; see the notes after them.", "structure": {"cell": {"a": 4.177, "b": 11.755, "c": 16.318}, "sites": [["La", "4c", 0, 0.0509, 0.25], ["La", "8f", 0, 0.3472, 0.0894], ["Al", "4c", 0, 0.7747, 0.25], ["Al", "8f", 0, 0.0672, 0.0593], ["Si", "8f", 0, 0.3584, 0.6207]], "relaxed_in": "r²SCAN", "starting_structure": "a calculated one from the Alexandria database"}, "values": {"mean_charges_e": {"La": 1.31, "Al": null, "Si": -2.3}, "charges_of_unlike_sites_e": {"La1": 1.24, "La2": 1.34}, "mean_basin_volumes_Å3": {"La": 25.1, "Al": 19.2, "Si": 32.1}, "electrons_outside_the_atoms_per_formula_unit": null}, "ground_state": {"method": "r²SCAN", "program": "our DFT code", "energy_above_hull_meV_per_atom": 60, "magnetic_order": "none"}, "notes_on_the_results": {"notes": ["The density has maxima away from the nuclei, whose 0.56 electrons per formula unit belong to no atom.", "Some are so faint that a small change of the density could remove them. Al has +0.41 e with them and about +0.22 without, so its charge is not settled."]}, "run_times": {"this_property": ["Our DFT code, r²SCAN single point with Bader charges (16 atoms, 216 k-points): 19 s on 16 vCPUs (AMD EPYC)."]}}